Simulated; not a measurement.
{"formula": "SrMoO4", "space_group": "I4_1/a", "property": "relaxed structure and ground state", "method": {"name": "PBE", "program": "VASP 6.6.1", "in_general": "The crystal is relaxed with density functional theory in VASP, a plane-wave PAW code, using PBE, a GGA functional, with spin. DFT starts from a learned potential's guess (PET-MAD or PET-OMat) where that lies near the starting structure, and from the starting structure too where the guess goes far. A few collinear magnetic orders are tried wherever a moment survives, and the relaxation keeps the starting symmetry unless such an order lowers it. All this is at 0 K, for perfectly ordered crystals, without zero-point energy, spin–orbit coupling, a Hubbard U or long-range dispersion forces. VASP gives the energies, forces and stresses, and our own optimiser moves the atoms and the cell, with the stress corrected for the finite cutoff."}, "values": {"volume_Å3_per_atom": 15.17, "density_g_per_cm3": 4.52, "formation_energy_eV_per_atom": -2.579, "band_gap_eV": 3.71, "least_direct_gap_eV": 3.71, "magnetic_order": "none"}, "structure": {"origin_choice": 2, "cell": {"a": 5.465, "c": 12.194}, "sites": [["Sr", "4a", 0, 0.25, 0.125], ["Mo", "4b", 0, 0.25, 0.625], ["O", "16f", 0.1336, 0.0122, 0.7055]], "relaxed_in": "PBE", "starting_structure": "a measured one from the Crystallography Open Database", "before_relaxation": {"space_group": "I4_1/a", "origin_choice": 2, "cell": {"a": 5.395, "c": 12.026}, "sites": [["Sr", "4a", 0, 0.25, 0.125], ["Mo", "4b", 0, 0.25, 0.625], ["O", "16f", 0.1354, 0.0127, 0.7067]]}}, "measured": ["Measured at an unlisted temperature: a = 5.395 Å and c = 12.026 Å (Bernuy-Lopez et al., Chemistry of Materials, 2007; COD 4001303). The relaxed volume is 4.0% larger. In the measured cell, the relaxed fractional coordinates put every atom within 0.02 Å of its measured place."], "notes_on_the_results": {"notes": ["Relaxed SrMoO₄: space group I4_1/a, 12 atoms in the primitive cell, 15.17 Å³ per atom, 4.52 g/cm³", "Neighbours: Sr has 8 O (4 at 2.62 and 4 at 2.65 Å) [SrO₈ triangular dodecahedron]. Mo has 4 O at 1.78 Å [MoO₄ tetrahedron]. O has 1 Mo at 1.78 Å and 2 Sr at 2.62 and 2.65 Å. The shortest Sr–Mo distance is 3.86 Å.", "Formation energy: −2.579 eV per atom, from fcc Sr (space group Fm-3m), bcc Mo (space group Im-3m) and O₂ molecules.", "Magnetism: no moments survive from a start with parallel spins.", "Band gap (PBE): 3.71 eV, direct, at Γ."]}, "run_times": {"this_calculation": ["VASP, PBE single point, 2 runs (12 atoms): 31 s (32 k-points, spin-polarised, light settings) and 48 s (128 k-points) on 16 vCPUs (AMD EPYC).", "The learned potential PET-OMat, finite-difference Hessian to precondition DFT's relaxation (12 atoms): 9 s on 4 vCPUs (AMD EPYC).", "VASP, PBE relaxation (12 atoms, 32 k-points, 3 steps): 50 s on 16 vCPUs (AMD EPYC).", "VASP, PBE single point with band energies (12 atoms, 75 k-points, bands at 52 k-points): 99 s on 16 vCPUs (Intel Xeon).", "Together these used 61 vCPU-minutes."]}}